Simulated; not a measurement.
{"formula": "Cu4MnSi2S7", "space_group": "C2", "property": "lattice thermal conductivity", "of": {"temperature_K": 300}, "method": {"name": "the phonons' Boltzmann equation with three-phonon, four-phonon and isotope scattering but none by spins, and wave-like tunnelling between branches, on forces from r²SCAN", "program": "The DFT code, phono3py 4.13 and FourPhonon 1.3, with our own scripts for the force constants", "known_error": "In our test of r²SCAN near 300 K on 44 crystals that are bonded in three dimensions, it lay typically 13% above single crystals' measured values and 50% above polycrystals', and one in ten was off by a factor of 2. None of those was a metal or a magnet, or held hydrogen."}, "notes": ["The crystal is taken as perfectly ordered, and any mixing of its elements on one kind of site, as in a solid solution, would usually lower the conductivity, and greatly if their masses differ widely.", "The conductivity is a mean over directions, for the perfect lattice as it is at 0 K, whether or not that survives to this temperature.", "The force constants were fitted to the forces in 70 randomly displaced supercells, with Born charges found by perturbation theory with PBEsol+U, on the crystal as relaxed in that, with a U of 3.9 eV on Mn.", "The strongest bonds set the cubic forces' share, which says little of a loosely held atom.", "The carriers' medians are weighted by the heat that each mode carries, and that of the free path needn't be the product of the other two. These medians follow whichever modes still carry the heat, so more scattering can raise them.", "Branches are counted from the lowest at each wavevector.", "The phonons' mesh has 630 wavevectors, and a listed mode's share of the heat is that of all its equivalent wavevectors together. The modes nearest Γ also stand for the longer waves that the mesh misses, so their shares, and those of the lowest frequencies, depend on the mesh.", "Tunnelling between branches is in the conductivity, and is left out of the shares of the heat and of the medians.", "An element's sites are numbered in the order in which the structure lists them.", "The heat capacity and the diffusivity too are the vibrations' alone.", "Wavevectors q are in the reciprocal axes of the conventional cell.", "The remaining notes are on the crystal's structure and ground state.", "r²SCAN can choose the wrong magnetic order, or give one to a crystal that really has none."], "caution": "The crystal's structure or ground state is in some doubt; see the notes after the results.", "structure": {"cell": {"a": 11.522, "b": 5.324, "c": 8.298, "beta": 99.52}, "sites": [["Cu", "4c", 0.1403, -0.0003, 0.4359], ["Cu", "4c", 0.2091, 0.5, 0.1424], ["Mn", "2a", 0, 0.0166, 0], ["Si", "4c", 0.077, 0.5215, 0.7108], ["S", "2b", 0, 0.2788, 0.5], ["S", "4c", 0.0645, 0.7381, 0.2262], ["S", "4c", 0.1471, 0.2765, 0.9074], ["S", "4c", 0.215, 0.741, 0.6469]], "relaxed_in": "r²SCAN", "starting_structure": "a guess, made by putting other elements into another crystal's structure, and relaxing or resizing it with learned potentials"}, "values": {"conductivity_W_per_m_K": 4.5, "conductivity_by_axis_W_per_m_K": {"a": 4.8, "b": 4.2, "c": 4.4}, "isotopically_pure_conductivity_W_per_m_K": 4.5, "conductivity_in_100_nm_grains_W_per_m_K": 1.9, "conductivity_by_axis_within_one_100_nm_grain_W_per_m_K": {"a": 2.0, "b": 1.9, "c": 1.8}, "frequency_below_which_heat_is_carried_in_100_nm_grains_cm-1": {"50%": 45, "90%": 67}, "percent_of_heat_by_the_lowest_three_branches_in_100_nm_grains": 89, "lattice_thermal_diffusivity_mm2_per_s": 2.2, "isochoric_heat_capacity_MJ_per_m3_K": 2.02, "heat_carriers": {"median_free_path_nm": 160, "median_speed_km_per_s": 3.0, "median_lifetime_ps": 43, "percent_of_heat_capacity_that_carries_half_the_heat": 0.22}, "frequency_below_which_heat_is_carried_cm-1": {"50%": 33, "90%": 59}, "percent_of_heat_by_frequency_cm-1": {"0 to 20": 11, "20 to 30": 30, "30 to 40": 20, "40 to 50": 18, "50 to 60": 12, "60 to 70": 5, "over 70": 4}, "percent_of_heat_by_branch": {"1": 42, "2": 37, "3": 17, "4": 1, "5": 0, "6": 0, "7 to 42": 3}, "modes_that_carry_the_most_heat": [{"branch": 1, "at": "q = (1/5, 0, 0)", "equivalent_wavevectors": 2, "frequency_cm-1": 17, "speed_km_per_s": 3.6, "lifetime_ps": 160, "percent_of_heat": 4.2}, {"branch": 1, "at": "q = (0, 0, 1/7)", "equivalent_wavevectors": 2, "frequency_cm-1": 15, "speed_km_per_s": 3.0, "lifetime_ps": 210, "percent_of_heat": 3.9}, {"branch": 3, "at": "q = (1/5, 0, 0)", "equivalent_wavevectors": 2, "frequency_cm-1": 33, "speed_km_per_s": 5.4, "lifetime_ps": 57, "percent_of_heat": 3.4}, {"branch": 2, "at": "q = (0, 1/9, 0)", "equivalent_wavevectors": 2, "frequency_cm-1": 23, "speed_km_per_s": 3.2, "lifetime_ps": 120, "percent_of_heat": 3.4}, {"branch": 2, "at": "q = (0, 0, 1/7)", "equivalent_wavevectors": 2, "frequency_cm-1": 20, "speed_km_per_s": 3.3, "lifetime_ps": 150, "percent_of_heat": 3.3}, {"branch": 1, "at": "q = (0, 1/9, 0)", "equivalent_wavevectors": 2, "frequency_cm-1": 22, "speed_km_per_s": 3.0, "lifetime_ps": 130, "percent_of_heat": 3.2}, {"branch": 2, "at": "q = (0, 1/9, 1/7)", "equivalent_wavevectors": 4, "frequency_cm-1": 28, "speed_km_per_s": 3.3, "lifetime_ps": 70, "percent_of_heat": 3.2}, {"branch": 2, "at": "q = (1/5, 0, 0)", "equivalent_wavevectors": 2, "frequency_cm-1": 20, "speed_km_per_s": 3.4, "lifetime_ps": 130, "percent_of_heat": 3.1}], "heat_capacity_weighted_anharmonic_linewidth_percent_of_frequency": 3.2, "cubic_forces_at_classical_thermal_displacements_percent_of_harmonic": 20, "four_phonon_percent_of_heat_carrying_phonons_scattering": 13, "tunnelling_percent_of_conductivity": 4}, "ground_state": {"method": "r²SCAN", "program": "dft", "energy_above_hull_meV_per_atom": 0, "magnetic_order": "antiferromagnetic"}, "notes_on_the_results": {"notes": ["The forces are those of the antiferromagnetic state that was calculated, at 0 K. Its spins then have less symmetry than the crystal, so the fit averages the force constants over their domains, and misses the harmonic forces by 0.6%. Heat that the spins carry is left out, and so is their scattering of phonons. That scattering would lower the lattice's part, above all where the spins are disordered. In our test at 300 K, MnF₂, MnO and MnTe, and NiO and Fe₂O₃ with a U, came out at 0.7 to 1.4 times their measured conductivities, but Cr₂O₃ at 3.4 times.", "The conductivity would be 14% higher without four-phonon scattering, and unchanged in the relaxation-time approximation.", "Our own correction for the longest sound waves, which phono3py's mesh samples poorly, gives 21% of the conductivity.", "The grains' walls are taken to scatter every phonon. The conductivity in grains includes 0.18 W/(m K) of tunnelling, which was calculated again with the walls' scattering added to the modes' widths. The values by axis within one grain include tunnelling.", "Tunnelling isn't calculated again for the mean values without four-phonon scattering and with one isotope of each element, but is held at 0.18 W/(m K).", "By the fitted force constants, the lowest optical mode at Γ is 67 cm⁻¹, with 63% of its kinetic energy on Cu (55% on Cu2), 21% on S (11% on S3) and 13% on Mn; and the lowest mode of the waves that double the cell, at q = (0, 0, 1/2), is 44 cm⁻¹, moving the atoms mostly along a, with 59% of its kinetic energy on Cu (39% on Cu1 and 20% on Cu2) and 31% on S (12% on S4). A mode can be low because its atoms are heavy, so these shares needn't show which atom is held most loosely.", "A separate calculation of its harmonic spectrum, by frozen waves, found no imaginary mode at its own wavevectors.", "The remaining notes are on the crystal's structure and ground state.", "Without a U, the gap in r²SCAN of a compound with moments on an open d shell can be several times too narrow."]}, "run_times": {"this_property": ["Drawing of randomly displaced supercells: 4 s on 4 vCPUs (AMD EPYC).", "r²SCAN single point, 74 runs (spin-polarised): from 29 s (84 atoms, 4 k-points) to 2.9 min (140 atoms, 9 k-points) on 16 vCPUs, summing to 89 min.", "PBEsol+U single point, 2 runs (28 atoms, spin-polarised): 16 s (18 k-points) and 41 s (90 k-points) on 16 vCPUs (AMD EPYC).", "PBEsol+U relaxation (28 atoms, 18 k-points, spin-polarised, 6 steps): 23 s on 16 vCPUs (AMD EPYC).", "PBEsol+U single point with band energies, 2 runs (28 atoms, 90 k-points, spin-polarised): 53 s (bands at 7 k-points) and 1.9 min (bands at 109 k-points) on 16 vCPUs (AMD EPYC).", "PBEsol+U DFPT permittivity and Born charges with their ground state (28 atoms, 60 k-points, further k-points of its own for the field's response, spin-polarised): 5.4 min on 16 vCPUs (AMD EPYC).", "phono3py and FourPhonon, phonon Boltzmann transport with three-phonon scattering and randomly sampled four-phonon processes, after a fit of force constants to given forces (14 atoms, 630 three-phonon q-points): 10 min on 16 vCPUs (AMD EPYC).", "Together these used 29 vCPU-hours."]}}